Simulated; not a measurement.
{"formula": "Ba2MnMoO6", "space_group": "R-3m", "property": "electric field gradients and quadrupole couplings", "method": {"name": "r²SCAN+U (U = 1.7 eV on Mn and 2.7 eV on Mo)", "program": "dft", "known_error": "In our tests on 74 crystals, none a known magnet or with a U, 83 quadrupole couplings lay typically 10% from the measured ones, but small ones can be far off, and in four salts with nearly degenerate d orbitals Fe's Mössbauer splittings were mostly 1.6 to 3 times too large."}, "notes": ["The gradients are for atoms at rest. Vzz is the tensor's principal value of largest size. A coupling is the size of eQVzz/h, for the isotope's tabulated quadrupole moment Q (Stone, IAEA, INDC(NDS)-0833, 2021). A site's number counts its element's sites in the structure's order.", "The gradients are those of the magnetic state, whose order, uneven filling of the orbitals or slight distortion can give a site a gradient or an asymmetry that the structure's symmetry forbids. Where it makes a site's atoms differ, the largest is given. An NQR line leaves out the hyperfine field of that order, which would split it.", "The remaining notes are on the crystal's structure and ground state.", "In our tests on oxides of divalent Mn or Ni, the gap in r²SCAN with a U was mostly too narrow, by up to 1.8 eV.", "r²SCAN+U can choose the wrong magnetic order, or give one to a crystal that really has none."], "caution": "The crystal's structure or ground state is in some doubt; see the notes after the results.", "values": {"sites": {"Ba1": {"Vzz_1e21_V_per_m2": 1.08, "asymmetry": 0.01, "isotope": "137Ba", "quadrupole_coupling_size_MHz": 6.18, "highest_NQR_line_MHz": 3.09}, "Ba2": {"Vzz_1e21_V_per_m2": 1.23, "asymmetry": 0.01, "isotope": "137Ba", "quadrupole_coupling_size_MHz": 7.0, "highest_NQR_line_MHz": 3.5}, "Mn": {"Vzz_1e21_V_per_m2": 1.9, "asymmetry": 0.01, "Vzz_axis": "along c", "isotope": "55Mn", "quadrupole_coupling_size_MHz": 15.2, "highest_NQR_line_MHz": 4.56}, "Mo1": {"Vzz_1e21_V_per_m2": -0.29, "asymmetry": 0.6, "isotope": "95Mo", "quadrupole_coupling_size_MHz": 0.154, "highest_NQR_line_MHz": 0.044}, "Mo2": {"Vzz_1e21_V_per_m2": -0.35, "asymmetry": 0.04, "isotope": "95Mo", "quadrupole_coupling_size_MHz": 0.186, "highest_NQR_line_MHz": 0.056}, "O1": {"Vzz_1e21_V_per_m2": 2.12, "asymmetry": 0.06, "isotope": "17O", "quadrupole_coupling_size_MHz": 1.31, "highest_NQR_line_MHz": 0.394}, "O2": {"Vzz_1e21_V_per_m2": 1.19, "asymmetry": 0.63, "isotope": "17O", "quadrupole_coupling_size_MHz": 0.736, "highest_NQR_line_MHz": 0.207}}}, "structure": {"cell": {"a": 5.856, "c": 28.857}, "sites": [["Ba", "6c", 0, 0, 0.1288], ["Ba", "6c", 0, 0, 0.2809], ["Mn", "6c", 0, 0, 0.4036], ["Mo", "3a", 0, 0, 0], ["Mo", "3b", 0, 0, 0.5], ["O", "18h", 0.154, 0.846, 0.0385], ["O", "18h", 0.1537, 0.8463, 0.4606]], "relaxed_in": "r²SCAN+U (U = 1.7 eV on Mn and 2.7 eV on Mo)", "starting_structure": "a calculated one from the Alexandria database"}, "ground_state": {"method": "r²SCAN+U", "program": "dft", "energy_above_hull_meV_per_atom": 52, "magnetic_order": "antiferromagnetic"}, "notes_on_the_results": {"notes": ["By Löwdin's projections, Mn's d orbitals hold 5.24 electrons, and dxy + dx²−y² − (dxz + dyz)/2 − dz² is +0.01, with z along the axis of Vzz. These counts move charge from anions to cations, so they compare only between sites with like neighbours, and to about 0.03 electron. A positive imbalance makes Vzz more positive, but uneven p orbitals, which aren't counted, often outweigh it.", "The remaining notes are on the crystal's structure and ground state.", "The crystal lies 52 meV per atom above another structure of this formula, a measured one (COD 7222334) in space group Fm-3m.", "In rougher runs, whose k-points may differ, another magnetic order lies only 1.6 meV per Mn above the one that is given, and has a gap in r²SCAN+U that is about 0.4 eV wider."]}, "run_times": {"this_property": ["r²SCAN+U single point with electric field gradients (40 atoms, 100 k-points, spin-polarised): 2.1 min on 16 vCPUs (Intel Xeon).", "r²SCAN+U single point (40 atoms, 100 k-points, spin-polarised): 1.9 min on 16 vCPUs (AMD EPYC).", "Together these used 64 vCPU-minutes."]}}